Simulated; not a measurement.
{"formula": "AgMnTe4", "space_group": "C2/m", "property": "magnetocrystalline anisotropy and orbital moments", "method": {"name": "r²SCAN with spin–orbit coupling, in the projected form, by second variation, summed by tetrahedra", "program": "dft", "known_error": "On 20 ferromagnetic metals in our tests, given their measured structures and orders, it had the measured easy direction for 16 and the anisotropy constant within a factor of two for 10, but another order can reverse its sign. r²SCAN has no unique form for spins that can tilt. On 60 random magnets with small cells, in the DFT code but with smearing, older PAW data and coarser k-meshes, the spin–orbit part in its multicollinear form, which we trust less, differed from the projected form's by a median of 21%, and had the other sign for 6. In the projected form, second variation came within 10% of self-consistent runs for 56 of the 58 of those that had both."}, "notes": ["The anisotropy field is 2K/M, the magnetic hardness is √(K/μ₀M²), and the bound on the energy product is for a coercivity as large as that field.", "The anisotropy is for 0 K, and includes the dipolar energy. We haven't tested the orbital moments against measurements.", "An element's sites are numbered as they come in the structure.", "The remaining notes are on the crystal's structure and ground state.", "r²SCAN+rVV10 can give a metal moments that are too large, or that the real one lacks, and can choose the wrong order."], "caution": "The crystal's structure or ground state is in some doubt; see the notes after the results.", "structure": {"cell": {"a": 13.454, "b": 4.01, "c": 7.446, "beta": 125.33}, "sites": [["Ag", "2a", 0, 0, 0], ["Mn", "2d", 0, 0.5, 0.5], ["Te", "4i", 0.1199, 0, 0.807], ["Te", "4i", 0.3477, 0, 0.6388]], "relaxed_in": "r²SCAN+rVV10", "starting_structure": "a calculated one from the Alexandria database"}, "values": {"anisotropy_constant_MJ_per_m3": 1.39, "anisotropy_energy_meV_per_magnetic_atom": 1.4, "easy_axis": "[1 0 0.05]", "hard_axis": "[0.31 0 1]", "direction_is_clear_of_the_k_point_error": true, "anisotropy_field_T": 13, "magnetic_hardness_parameter": 5.01, "bound_on_the_energy_product_kJ_per_m3": 14, "spin_magnetisation_T": 0.26, "orbital_moments_μB": {"spins along [1 0 0.05]": {"Mn": 0.057, "Te1": 0.036, "Te2": 0.005}, "spins along b": {"Mn": 0.041, "Te1": 0.017, "Te2": 0.018}}}, "ground_state": {"method": "r²SCAN+rVV10", "program": "dft", "energy_above_hull_meV_per_atom": 45, "magnetic_order": "ferromagnetic"}, "notes_on_the_results": {"notes": ["Spin–orbit coupling is added to the collinear state by second variation. In r²SCAN the spin moments within atomic spheres are Mn 3.90, Te1 −0.11 μB.", "The easiest direction is [1 0 0.05]. Spins along b cost 1.42 meV per magnetic atom more, and along [0.31 0 1], the hardest, 2.02. The barrier between the first two is K = 1.39 MJ/m³, to within about 0.09 from the k-points and how they are summed.", "In meV per magnetic atom, the energy along b less that along [1 0 0.05] is made of +1.26 from spin–orbit coupling in second variation with smearing, +0.18 from removing the smearing and −0.02 from the dipolar fields between the atoms (without a sample's shape). Half the change in each element's spin–orbit energy is Ag +0.07, Mn +0.35, Te +0.50. That splits what two elements cause together equally between them, and would add up to the first part if second order were exact.", "Orbital moments are means over a site's atoms, projected on orthogonalised (Löwdin) atomic orbitals, in second variation, and positive where parallel to the atom's spin.", "The dipolar part is summed over the spin density of the run without spin–orbit coupling. It leaves out each atom's field on itself, taking an atom to be all the points that lie nearest to it.", "In its projected form, r²SCAN sees the spin density only along the direction that is being tested, so a tilt of the spins away from that direction has no exchange field.", "The finest k-mesh has 6,480 points. The directions' energies are summed on it by tetrahedra, which have no smearing but converge more slowly with the k-mesh. The density, the spin and orbital moments and the elements' shares have a Gaussian smearing of 0.1 eV. The PAW data and the cutoff, of 528 eV, are the defaults of the DFT code.", "The remaining notes are on the crystal's structure and ground state.", "The crystal's relaxation moved far from the starting structure.", "The crystal's strongest bonds, judged by their lengths, formed layers before its relaxation, and now form a three-dimensional network."]}, "run_times": {"this_property": ["r²SCAN single point (6 atoms, 240 k-points, spin-polarised): 91 s on 4 vCPUs (Intel Xeon).", "NumPy and SciPy, dipolar sum over the spin density: 8 s on 4 vCPUs (Intel Xeon).", "r²SCAN single point with force-theorem magnetic anisotropy, continued from the converged state, 2 runs (6 atoms, 240 k-points, spin-polarised): 5.2 min (1,920-point k-mesh for the non-self-consistent bands) and 12 min (6,480-point k-mesh for the non-self-consistent bands) on 4 vCPUs (Intel Xeon).", "Together these used 77 vCPU-minutes."]}}